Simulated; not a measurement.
{"formula": "Na2Ti2Sb2O", "space_group": "I4/mmm", "property": "sound speeds, the Debye temperature, and rough estimates of the thermal conductivity", "method": {"name": "Christoffel's equation for sound, starting from the crystal as relaxed in r²SCAN+D3", "program": "dft", "in_general": "The elastic constants, from strained cells in the ground state's own method, give the speeds and the Debye temperature. Cahill's model gives the conductivity of a glass, and Slack's formula a rough one for the crystal, with no scattering calculated and the anharmonicity guessed from Poisson's ratio. In our test on 51 measured crystals, with r²SCAN's elastic constants, Slack's was typically off by a factor of 2.6, either way. The ground state's own program gives the stresses. Our own scripts fit the elastic constants to them, and apply the published formulas.", "caveats": ["The ground state's runs didn't search the filling of the open d or f shell, so a state of lower energy, perhaps with a gap, may have been missed."]}, "caution": "Some of these results are doubtful; see the notes after them.", "structure": {"cell": {"a": 4.146, "c": 16.251}, "sites": [["Na", "4e", 0, 0, 0.1812], ["Ti", "4c", 0, 0.5, 0], ["Sb", "4e", 0, 0, 0.3773], ["O", "2a", 0, 0, 0]], "relaxed_in": "r²SCAN+D3", "starting_structure": "a measured one from the Crystallography Open Database"}, "values": {"longitudinal_sound_speed_of_a_polycrystal_in_km/s": null, "shear_sound_speed_of_a_polycrystal_in_km/s": null, "Debye_mean_of_the_sound_speeds_in_km/s": null, "highest_sound_speed_in_any_direction_in_km/s": null, "lowest_sound_speed_in_any_direction_in_km/s": null, "acoustic_impedance_of_a_polycrystal_in_MRayl": null, "Debye_temperature_from_the_elastic_constants_in_K": null, "least_lattice_thermal_conductivity_at_300_K_by_Cahill's_model_in_W/(m_K)": null, "lattice_thermal_conductivity_at_300_K_by_Slack's_formula_in_W/(m_K)": null}, "notes_on_the_results": {"notes": ["Sound, from the elastic constants by the DFT code's r²SCAN+D3: not settled. A strained cell lies 0.9 meV per atom lower than it would if its stress were linear in the strain, so the stresses give no reliable elastic constants. That can happen where a strain lets an open shell's orbitals or spins settle into another state, or where the crystal is near an instability."]}, "run_times": {"this_calculation": ["r²SCAN+D3 relaxation in a fixed cell for the elastic constants, 9 runs (28 atoms, 6×6×6 k-mesh, spin-polarised): from 4.3 min to 14 min (both of those: 5 steps) on 16 vCPUs, summing to 79 min.", "r²SCAN+D3 single point for the elastic constants (28 atoms, 6×6×6 k-mesh, spin-polarised): 76 s on 16 vCPUs (AMD EPYC).", "Together these used 22 vCPU-hours."]}}